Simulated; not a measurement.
{"formula": "Bi3Se4", "space_group": "R-3m", "property": "electron–phonon coupling and superconductivity", "method": {"name": "Harmonic phonons and their coupling to the electrons by linear response in PBEsol, with spin–orbit coupling, and then the isotropic Eliashberg equations, with an assumed μ* of 0.13, the conventional value (arXiv:cond-mat/9604124), which we take at the phonons' root mean square energy", "program": "dft", "known_error": "In our tests on 11 heavy superconductors it gave 0.4 to 3.4 times the measured transition temperatures, and typically 0.8 times."}, "notes": ["The mesh of phonons stands for a supercell 17 Å wide. The electrons' smearing of 0.4 eV, with which the phonons were calculated, can hide a weak charge-density wave. For the sums over the Fermi surface, the phonons and their coupling were interpolated onto a much denser mesh.", "Our own script gets the gap at 0 K, which is Δ and not 2Δ, from the isotropic transition by Mitrović's fit, the coherence length from that gap, and the penetration depth from λ and the plasma energy, as means over directions for a crystal without defects.", "It's in PBEsol since the DFT code's linear response in r²SCAN doesn't take spin–orbit coupling."], "structure": {"cell": {"a": 4.325, "c": 37.706}, "sites": [["Bi", "3a", 0, 0, 0], ["Bi", "6c", 0, 0, 0.4281], ["Se", "6c", 0, 0, 0.1313], ["Se", "6c", 0, 0, 0.2905]], "relaxed_in": "r²SCAN+rVV10", "starting_structure": "a calculated one from the Materials Project"}, "values": {"electron_phonon_coupling_lambda": 0.7, "lambda_by_the_element_that_moves": {"Bi": 0.3, "Se": 0.4}, "three_lowest_branches_share_of_lambda_percent": 22, "most_strongly_coupled_share_of_the_zone_that_gives_half_of_lambda_percent": 42, "superconducting_temperature_K": 2.4, "superconducting_temperature_at_other_mu_star_K": {"0.10": 3.3, "0.16": 1.6}, "superconducting_temperature_anisotropic_K": 2.4, "superconducting_temperature_by_mcmillans_formula_K": 2.7, "superconducting_temperature_by_allen_and_dynes_formula_K": 2.7, "superconducting_gap_meV": 0.37, "gap_spread_percent": 19, "london_penetration_depth_nm": 85, "coherence_length_nm": 170, "sommerfeld_coefficient_with_phonon_enhancement_mJ_per_K2_per_mol_of_formula_units": 11, "states_of_both_spins_at_fermi_level_per_eV_per_atom": 0.38, "plasma_energy_eV": 3.0, "root_mean_square_fermi_speed_1e6_m_per_s": 0.51, "coupling_weighted_logarithmic_mean_phonon_energy_meV": 8.6, "coupling_weighted_root_mean_square_phonon_energy_meV": 11, "lambda_times_mean_square_phonon_energy_meV2": 85, "phonon_energy_below_which_half_of_lambda_lies_meV": 12, "highest_phonon_energy_meV": 19}, "ground_state": {"method": "r²SCAN+rVV10", "program": "dft", "energy_above_hull_meV_per_atom": 76, "magnetic_order": "none"}, "notes_on_the_results": {"notes": ["The values aren't for the structure given, but for the one to which it relaxes again in PBEsol without dispersion forces or spin–orbit coupling, where its volume is 3.2% smaller and its atoms move by up to 0.11 Å.", "The anisotropic transition temperature is from equations that let the gap vary over the Fermi surface, and follow the density of states away from the Fermi level. At a quarter of that temperature, the middle 90% of the states at the Fermi level have gaps of 0.34 to 0.41 meV, a spread of 19% of their mean.", "With an eighth of the points on the mesh for the Fermi surface, λ comes out 1% lower, and the transition within 0.1 K. The full mesh's density of states is within 3% of the converged one. There were 2 runs, in which the phonons' mesh, the k-points and the Fermi surface's mesh stood for supercells of the following widths. At 16, 32 and 95 Å, the softest phonons depended much on their interpolation, and λ was 0.72. The run at 17, 35 and 105 Å gave this result. At q = (0, 0, 1.5) and q = (0.5, 0, 0.5) in the reciprocal axes of the cell that is given, where a distortion would double the primitive cell, the phonons are merely interpolated, so an instability there could be missed."]}, "run_times": {"this_property": ["PBEsol single point (7 atoms, 64 k-points): 5 s on 4 vCPUs (AMD EPYC).", "PBEsol relaxation (7 atoms, 196 k-points, 7 steps): 16 s on 4 vCPUs (AMD EPYC).", "PBEsol relaxation (7 atoms, 578 k-points, 7 steps): 10 s on 16 vCPUs (AMD EPYC).", "PBEsol+SOC DFPT electron–phonon coupling with its ground state, Boltzmann resistivity and Eliashberg equations, 2 runs (7 atoms): 4.0 h (128 k-points, 16-point q-mesh, 3,456-point fine k- and q-mesh) and 13 h (200 k-points, 25-point q-mesh, 5,400-point fine k- and q-mesh) on 60 vCPUs (Intel Xeon).", "Together these used 1008 vCPU-hours."]}}